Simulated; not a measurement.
{"material": "amorphous SiO₂/largely crystalline HfO₂ with an oxide layer of Ti, at 3.6×10¹⁴ cations/cm²", "family": "thinner and thicker dipole layers between amorphous silica and largely crystalline hafnia", "design": {"dopant": "Ti", "codopant": null, "share": 50, "cations": 4}, "added_cations_1e14_per_cm2": {"Ti": 3.63}, "method": "Learned potentials made this structure. NEP89 quenched the two films, and PET-MAD relaxed them, and then, with every mass set to 25 u, melted the middle of the stack at 5000 K, held it at 3200 K for 4.5 ps, cooled it to 1400 K in 9 ps and then to 100 K, and relaxed it. r²SCAN at 500 eV (PAW, Γ point, dipole correction) then relaxed it for up to 12 steps, towards 0.12 eV/Å. Atoms tagged 0 stayed where the potentials put them, and those tagged 2 moved as one body. The undoped stacks' and crystalline oxides' values were calculated beforehand in the DFT code, with the same PAW files. A threshold shift is the vacuum step of a blank, which is the same stack with a layer of HfO₂, less this stack's. The blank's layer has as many cations as this one. What HSE06 adds to the blank is taken from a blank with eight. No cell was tested for whether bonds still join the silica to the hafnia.", "check_against_measurements": "At this dose the method failed its check. With La, Al and Y, mean shifts from the blank were 0.165 V off, where predicting no shift gives 0.166, though the three came out in the measured order. From the stack with no layer, which wasn't the check's zero, they were 0.05 V off. The measured values were interpolated or scaled from other doses, and the other elements and quantities are unchecked at this one. Measured with Ti alone, in other stacks: about +0.25 V for 1 nm of its oxide (Maeng et al., Applied Physics Letters 96, 082905, 2010).", "limits": "There is no silicon channel, gate metal or fixed charge, and the layer was put at the interface by hand. The potentials have no explicit long-range electrostatics. PET-MAD's energies favour large dipoles more than r²SCAN's do, so it probably exaggerates differences between layers. The slab's free faces can set its gap. The melt's height is fixed by an assumed volume for each oxide, which the added thickness mostly repeats.", "note": "This is one small glass. Its step scatters from glass to glass by 0.6 to 1.2 V, depending on the layer, so only the mean of many is a prediction. A state's shares are as the DFT code divides it among the atoms, and another division would give other shares.", "zero_of_the_shifts": "The blank only adds HfO₂ to HfO₂, which should shift nothing, yet its vacuum step lies 0.21 ± 0.05 V from that of the stack with no layer, for an unknown cause. So the zero of these shifts is unsure by about that much, and those from the blank were mostly more negative than the measured ones. This layer's mean shift is negative from the blank and positive from the stack with no layer, so the calculation doesn't show which way it moves a threshold.", "threshold_shift_of_all_cells_V": {"mean": -0.083, "standard_error": 0.065, "cells": 126, "mean_from_the_stack_with_no_layer": 0.122}, "r2SCAN": {"vacuum_step_hafnia_less_silica_eV": -2.11, "slab_gap_eV": 3.335, "highest_filled_state_shares": {"O": 0.95, "Si": 0.02, "Hf": 0.01, "Ti": 0.02}, "lowest_empty_state_shares": {"O": 0.19, "Si": 0.0, "Hf": 0.05, "Ti": 0.76}, "threshold_shift_V": 0.498, "largest_force_left_eV_per_angstrom": 0.092, "dopants": {"Ti": {"effective_coordination_number": 4.19, "oxygen_bond_angstrom": 1.876, "share_of_its_oxygens_on_Si": 0.2, "share_of_its_oxygens_on_Hf": 0.8}}, "Si_O_Si_bridges": 44, "oxygens_on_one_Si": 9, "O_O_bonds": 0}, "structure_from_the_learned_potentials": {"cell_angstrom": [10.5, 10.5, 27.0], "elements": "O O O O O O Si O O O O Si O Si O O O O O O Si Si O O O Si O O Si Si O O Si O O O Si Si O O O Si O Si O Si O O O O O Si Si Si O O Si Si O Si O Si O Si O O O Si O O O Si O Hf Hf O O Hf O Hf Hf O O Hf O O Hf O O O O O Hf Hf Hf O O O O O O Hf O Hf O O O Hf O Hf O Hf Hf Hf O O Hf O O O O O O Hf O O O O O O O O Hf O O O Hf Hf O O Hf Hf O O Ti O O O Ti O O O Ti O Ti O", "tags": "011100101001001010101011100101000010110010110100011001110010010011011101122211221122222221111111222122221222111221111121211112221121122121222111111111111111", "positions_angstrom": [[5.513, 0.102, 5.444], [9.854, 0.681, 9.843], [10.339, 6.445, 11.896], [5.945, 6.886, 10.348], [1.048, 9.253, 6.207], [4.401, 6.578, 8.332], [4.302, 3.5, 9.535], [0.268, 1.223, 5.402], [5.728, 1.55, 12.339], [9.171, 1.807, 7.389], [7.974, 6.078, 5.274], [4.127, 1.792, 11.931], [6.774, 4.021, 6.253], [9.333, 6.546, 8.016], [8.129, 1.653, 11.996], [2.059, 8.61, 8.521], [9.755, 8.898, 11.021], [5.366, 3.629, 8.334], [9.175, 6.744, 9.624], [2.837, 3.448, 8.894], [5.064, 7.714, 9.285], [8.251, 4.642, 6.053], [4.393, 4.785, 10.49], [7.937, 7.372, 12.106], [3.296, 0.516, 12.425], [6.03, 10.327, 8.458], [4.247, 4.987, 6.29], [6.53, 0.272, 10.001], [10.263, 1.562, 8.541], [2.46, 8.735, 10.061], [8.074, 7.434, 7.461], [4.642, 2.486, 6.035], [9.298, 1.867, 5.769], [9.106, 3.44, 5.331], [0.215, 0.471, 12.464], [2.879, 0.58, 5.943], [6.919, 0.624, 11.579], [1.298, 6.123, 11.292], [4.71, 0.629, 7.917], [7.489, 8.835, 5.348], [2.345, 4.189, 14.399], [4.408, 0.924, 6.327], [2.023, 7.502, 10.977], [2.021, 3.684, 12.772], [7.22, 0.104, 7.404], [5.449, 5.68, 11.362], [5.75, 8.758, 8.221], [9.016, 5.047, 7.442], [2.831, 7.26, 6.387], [1.821, 3.02, 11.211], [1.648, 10.02, 10.589], [1.318, 0.357, 6.323], [1.547, 7.996, 7.113], [1.501, 3.665, 9.773], [7.39, 4.015, 16.526], [1.179, 5.246, 9.938], [7.268, 7.373, 6.028], [4.265, 6.544, 6.71], [7.076, 9.774, 12.428], [5.257, 3.793, 6.722], [1.049, 0.831, 7.86], [7.542, 8.459, 13.281], [5.643, 7.14, 6.068], [7.098, 10.354, 5.792], [4.377, 2.107, 10.367], [4.072, 8.729, 10.111], [0.276, 7.023, 7.396], [0.092, 10.27, 10.971], [4.653, 6.321, 12.605], [0.216, 3.012, 9.073], [8.124, 0.929, 5.13], [9.237, 7.356, 11.14], [0.34, 4.212, 16.234], [0.445, 1.686, 21.439], [0.446, 6.941, 21.437], [5.698, 2.839, 21.86], [3.948, 4.39, 16.244], [3.905, 5.534, 14.262], [9.2, 8.09, 21.862], [9.197, 9.526, 20.333], [2.222, 3.095, 16.125], [2.047, 9.11, 14.391], [2.191, 8.088, 21.863], [7.445, 6.942, 21.442], [7.445, 0.436, 19.852], [3.945, 0.436, 19.85], [2.196, 4.275, 20.34], [5.696, 8.09, 21.87], [9.196, 5.648, 21.81], [5.95, 1.761, 17.747], [4.108, 9.452, 16.309], [9.106, 1.736, 17.513], [4.138, 0.39, 17.747], [9.256, 8.665, 16.109], [7.515, 0.524, 17.79], [5.666, 4.646, 14.516], [7.449, 3.163, 20.046], [3.946, 5.688, 19.855], [0.449, 5.679, 19.858], [0.456, 9.852, 16.342], [0.447, 3.153, 20.048], [3.945, 6.939, 21.442], [5.693, 0.398, 21.807], [2.195, 9.524, 20.332], [8.482, 3.502, 14.024], [0.446, 8.403, 20.039], [2.199, 5.646, 21.812], [5.697, 4.279, 20.336], [5.588, 4.511, 18.241], [7.292, 5.634, 17.745], [6.115, 2.162, 15.062], [5.695, 9.527, 20.338], [9.2, 4.277, 20.339], [0.565, 5.699, 17.686], [5.79, 9.698, 18.218], [7.429, 9.84, 16.181], [9.159, 3.148, 16.022], [7.914, 7.268, 16.727], [2.194, 2.835, 21.868], [1.236, 1.892, 17.457], [3.946, 3.162, 20.051], [6.347, 8.05, 14.319], [2.18, 4.464, 18.123], [3.873, 5.819, 17.684], [2.005, 1.502, 14.775], [9.195, 0.396, 21.806], [3.947, 8.41, 20.053], [0.445, 0.429, 19.854], [6.57, 4.616, 11.84], [9.211, 4.931, 18.195], [7.445, 5.689, 19.858], [9.622, 1.493, 14.907], [5.93, 8.452, 16.223], [9.196, 2.838, 21.865], [5.694, 5.648, 21.81], [3.83, 2.001, 16.672], [7.446, 1.692, 21.435], [2.154, 8.508, 16.367], [7.445, 8.41, 20.051], [2.194, 0.394, 21.804], [3.945, 1.688, 21.436], [6.628, 3.346, 13.377], [5.567, 6.93, 17.504], [2.256, 7.05, 17.906], [0.354, 0.466, 17.822], [2.144, 5.314, 12.397], [0.48, 3.176, 13.153], [3.673, 3.102, 12.787], [5.538, 3.113, 16.403], [2.242, 9.901, 18.127], [0.261, 7.263, 16.395], [3.528, 6.912, 15.667], [9.613, 2.039, 13.231], [8.888, 8.683, 14.178], [1.904, 0.196, 13.617], [9.184, 9.694, 18.206]]}, "structure_after_r2SCAN": {"cell_angstrom": [10.5, 10.5, 27.0], "elements": "O O O O O O Si O O O O Si O Si O O O O O O Si Si O O O Si O O Si Si O O Si O O O Si Si O O O Si O Si O Si O O O O O Si Si Si O O Si Si O Si O Si O Si O O O Si O O O Si O Hf Hf O O Hf O Hf Hf O O Hf O O Hf O O O O O Hf Hf Hf O O O O O O Hf O Hf O O O Hf O Hf O Hf Hf Hf O O Hf O O O O O O Hf O O O O O O O O Hf O O O Hf Hf O O Hf Hf O O Ti O O O Ti O O O Ti O Ti O", "tags": "011100101001001010101011100101000010110010110100011001110010010011011101122211221122222221111111222122221222111221111121211112221121122121222111111111111111", "positions_angstrom": [[5.513, 0.102, 5.444], [9.857, 0.659, 9.834], [10.38, 6.429, 11.904], [5.984, 6.849, 10.305], [1.048, 9.253, 6.207], [4.401, 6.578, 8.332], [4.304, 3.48, 9.523], [0.268, 1.223, 5.402], [5.741, 1.491, 12.303], [9.171, 1.807, 7.389], [7.974, 6.078, 5.274], [4.147, 1.735, 11.89], [6.774, 4.021, 6.253], [9.333, 6.546, 8.016], [8.126, 1.623, 11.967], [2.059, 8.61, 8.521], [9.766, 8.849, 10.971], [5.366, 3.629, 8.334], [9.197, 6.685, 9.62], [2.837, 3.448, 8.894], [5.085, 7.701, 9.275], [8.251, 4.642, 6.053], [4.401, 4.754, 10.487], [7.945, 7.303, 12.039], [3.334, 0.44, 12.358], [6.03, 10.327, 8.458], [4.247, 4.987, 6.29], [6.539, 0.244, 9.991], [10.263, 1.562, 8.541], [2.487, 8.705, 10.052], [8.074, 7.434, 7.461], [4.642, 2.486, 6.035], [9.298, 1.867, 5.769], [9.106, 3.44, 5.331], [0.212, 0.391, 12.434], [2.879, 0.58, 5.943], [6.933, 0.573, 11.555], [1.336, 6.096, 11.294], [4.71, 0.629, 7.917], [7.489, 8.835, 5.348], [2.353, 4.097, 14.365], [4.408, 0.924, 6.327], [2.063, 7.468, 10.968], [2.032, 3.623, 12.742], [7.22, 0.104, 7.404], [5.506, 5.63, 11.307], [5.75, 8.758, 8.221], [9.016, 5.047, 7.442], [2.831, 7.26, 6.387], [1.83, 2.979, 11.186], [1.661, 9.98, 10.59], [1.318, 0.357, 6.323], [1.547, 7.996, 7.113], [1.502, 3.65, 9.762], [7.426, 3.836, 16.444], [1.19, 5.226, 9.944], [7.268, 7.373, 6.028], [4.265, 6.544, 6.71], [7.119, 9.726, 12.396], [5.257, 3.793, 6.722], [1.049, 0.831, 7.86], [7.569, 8.383, 13.211], [5.643, 7.14, 6.068], [7.098, 10.354, 5.792], [4.388, 2.079, 10.337], [4.097, 8.706, 10.118], [0.276, 7.023, 7.396], [0.099, 10.22, 10.932], [4.734, 6.256, 12.569], [0.205, 3.008, 9.081], [8.124, 0.929, 5.13], [9.27, 7.305, 11.117], [0.4, 4.036, 16.147], [0.496, 1.491, 21.312], [0.497, 6.746, 21.31], [5.749, 2.644, 21.733], [4.016, 4.212, 16.138], [3.962, 5.394, 14.162], [9.25, 7.895, 21.734], [9.248, 9.33, 20.206], [2.284, 2.939, 16.037], [2.111, 8.974, 14.29], [2.242, 7.893, 21.736], [7.496, 6.747, 21.315], [7.496, 0.241, 19.725], [3.996, 0.241, 19.723], [2.247, 4.08, 20.213], [5.747, 7.895, 21.742], [9.247, 5.453, 21.683], [5.996, 1.567, 17.628], [4.154, 9.294, 16.198], [9.162, 1.56, 17.421], [4.189, 0.216, 17.619], [9.297, 8.484, 16.006], [7.572, 0.351, 17.673], [5.736, 4.528, 14.426], [7.5, 2.968, 19.918], [3.997, 5.492, 19.728], [0.5, 5.484, 19.73], [0.492, 9.693, 16.213], [0.498, 2.958, 19.921], [3.996, 6.743, 21.314], [5.744, 0.203, 21.68], [2.246, 9.328, 20.205], [8.546, 3.433, 13.982], [0.497, 8.208, 19.912], [2.25, 5.451, 21.684], [5.748, 4.084, 20.209], [5.636, 4.325, 18.128], [7.337, 5.461, 17.63], [6.212, 2.027, 14.937], [5.746, 9.332, 20.211], [9.25, 4.082, 20.212], [0.622, 5.525, 17.564], [5.84, 9.513, 18.097], [7.476, 9.669, 16.079], [9.206, 3.014, 15.958], [7.953, 7.084, 16.596], [2.245, 2.64, 21.741], [1.3, 1.712, 17.357], [3.997, 2.966, 19.924], [6.382, 7.947, 14.233], [2.24, 4.282, 18.008], [3.932, 5.643, 17.57], [2.016, 1.37, 14.672], [9.246, 0.201, 21.678], [3.998, 8.215, 19.925], [0.496, 0.234, 19.727], [6.625, 4.544, 11.755], [9.261, 4.744, 18.066], [7.496, 5.494, 19.73], [9.636, 1.373, 14.842], [5.97, 8.283, 16.14], [9.247, 2.643, 21.738], [5.745, 5.453, 21.683], [3.888, 1.81, 16.525], [7.497, 1.497, 21.308], [2.201, 8.339, 16.25], [7.496, 8.215, 19.924], [2.245, 0.198, 21.677], [3.996, 1.493, 21.309], [6.714, 3.264, 13.281], [5.625, 6.752, 17.424], [2.309, 6.867, 17.794], [0.404, 0.285, 17.7], [2.184, 5.263, 12.385], [0.497, 3.111, 13.116], [3.683, 3.031, 12.756], [5.591, 2.931, 16.294], [2.286, 9.707, 18.002], [0.316, 7.096, 16.286], [3.608, 6.756, 15.588], [9.641, 1.964, 13.181], [8.936, 8.57, 14.082], [1.932, 0.065, 13.514], [9.232, 9.499, 18.08]]}, "run_times": ["melt and quench of 2 cells with the learned potential PET-MAD, 64 runs (156 atoms): 2,020 to 5,730 s each on 4 vCPUs (AMD EPYC, Intel Xeon).", "r²SCAN relaxation, 128 runs (156 atoms): 102 to 724 s each on 16 vCPUs (AMD EPYC, Intel Xeon).", "HSE06 single point, 4 runs (156 atoms): 364 to 575 s each on 16 vCPUs (AMD EPYC)."]}